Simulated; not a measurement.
{"formula": "WMoB2", "space_group": "Amm2", "property": "optical response and colour of a metal", "method": {"name": "r²SCAN", "program": "dft", "known_error": "In our tests on 21 metals, its reflectance near 633 nm missed the measured one by 4 percentage points in the median, but by 19 to 28 in copper, TiN and AuAl₂, and in an earlier test by 38 in VN."}, "notes": ["The spectrum is that of independent particles, without local fields or spin–orbit coupling. The free electrons' damping isn't calculated, but taken as 0.1 eV. The transitions between bands are smeared by 0.1 eV, and their lifetimes, which would smooth peaks and dips, are left out.", "A reflectance is a flat surface's at normal incidence, and the colour is that of its mirror reflection in daylight. They and ε are means over polarisations. The film is free-standing and has that mean ε, and the sunlight is AM1.5G. The sphere is far smaller than the wavelength, and a value for a range is a mean over photon energy.", "The lowest plasmon is taken as the first energy at which ε₁ rises through zero with an ε₂ under 2, or under 5 if that zero is sharp. The strongest peak of energy loss can lie far higher. Over 8 eV ε₁ often grazes zero, so the plasmon can be many eV wide, and another zero could have counted. Its energy hasn't been tested against measurement."], "structure": {"cell": {"a": 3.087, "b": 3.155, "c": 8.478}, "sites": [["W", "2a", 0, 0, 0], ["Mo", "2b", 0.5, 0, 0.2891], ["B", "2a", 0, 0, 0.7043], ["B", "2b", 0.5, 0, 0.5831]], "relaxed_in": "r²SCAN", "starting_structure": "a calculated one, made by putting other elements into a structure from the Materials Project or the Crystallography Open Database and relaxing it with the learned potential PET-OMat"}, "values": {"unscreened_plasma_energy_of_free_electrons_eV": 7.06, "least_unscreened_plasma_energy_over_polarisations_eV": 6.32, "polarisation_of_plasmon_and_onset": "along a", "lowest_plasmon_eV": 8.91, "interband_onset_eV": null, "reflectance_percent": {"450 nm": 56, "550 nm": 58, "633 nm": 66, "650 nm": 68}, "permittivity_at_633_nm": {"ε1": -11, "ε2": 22}, "interband_ε2": {"0.5 eV": 35, "0.75 eV": 39, "1 eV": 39, "1.25 eV": 27, "1.5 eV": 34, "2 eV": 20, "3 eV": 13, "5 eV": 15}, "plasmonic_quality_−ε1/ε2_at_633_nm": 0.5, "colour_CIELAB": {"L*": 81, "a*": 4, "b*": 4, "C*": 5}, "sunlight_absorbed_by_an_opaque_piece_percent": 34, "daylight_through_a_10_nm_film_percent": 22, "width_of_hyperbolic_range_eV": 0.0, "absorption_of_a_small_sphere_in_water_um2_per_um3": {"400 to 700 nm": 15, "700 to 1350 nm": 3.7}, "mean_interband_ε2_from_800_to_2500_nm": 34}, "ground_state": {"method": "r²SCAN", "program": "dft", "energy_above_hull_meV_per_atom": 13, "magnetic_order": "none"}, "notes_on_the_results": {"notes": ["The free electrons' plasma energy is 7.06 eV (7.8 along a, 6.3 along b and 7.0 along c). The plasmon is given for light polarised along a, where the crystal conducts best. That polarisation's ε₁ first rises through zero at 3.42 eV, but with an ε₂ of 7.2 that is too damped to count as a plasmon. The lowest zero that is sharp, or has little loss, is the plasmon at 8.91 eV.", "Up to 8 eV, the mean ε₂ of the transitions between bands has local peaks of 39 at 1.6 eV and 17 at 5.2 eV. For light polarised along a, the ε₂ of the transitions between bands is already over 1 at 0.3 eV, the lowest energy that is looked at, so no onset is given. A clear window, in which it stays under 1 just above the plasmon, is looked for only where the plasmon lies under 5 eV.", "At 633 nm, depending on the polarisation, it reflects 69% along a, 67% along b and 63% along c, a contrast of 6 points.", "Between 0.5 and 5 eV, a small sphere of it in water absorbs with its most prominent peak at 3.26 eV, where its cross-section for each volume is 31 μm² per μm³ and ε is −1.6 + 7.5i for the polarisation that absorbs most. The sphere's plasmon needs ε₁ near −3.5 and a small ε₂.", "From 5.18 eV to 6.09 eV, ε₁ is negative for one polarisation and positive for another, and that is the widest of several such stretches. But to count as hyperbolic it has to be larger in size than ε₂ in both, and no such range is 0.05 eV wide. Within that stretch it comes nearest at 5.34 eV, where ε is 0.82 + 16i along a, −2.4 + 17i along b and 2.3 + 16i along c.", "The remaining notes are on the crystal's structure and ground state.", "The crystal lies 13 meV per atom above another structure of this formula, one from OQMD in space group I4_1md."]}, "run_times": {"this_property": ["r²SCAN single point with independent-particle optics (4 atoms, 1,350 k-points, 675-point k-mesh for the optics, 44 bands, k·p interpolation between the k-points): 27 s on 4 vCPUs (AMD EPYC)."]}}